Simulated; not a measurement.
{"formula": "C28H28Br2Cd2N4O10", "space_group": "P-1", "property": "band gap under pressure", "method": {"name": "r²SCAN+rVV10, from cells of slightly less and more volume with the shape and atoms relaxed, at 0 K", "program": "dft", "known_error": "In our tests of r²SCAN on nine mostly stiff crystals without moments, the gap's dE/d ln V was on average 1.0 eV from the measured one and its dE/dP 7 meV per GPa, though a soft crystal's error per GPa can be many times that."}, "notes": ["Its molecules, chains or layers are only weakly bound to one another, so the modulus, and any slope per GPa, is rough.", "The remaining notes are on the crystal's structure and ground state.", "The gap in r²SCAN+rVV10 is typically 20 to 30% too narrow, by our tests."], "structure": {"cell": {"a": 8.27, "b": 10.043, "c": 11.016, "alpha": 72.86, "beta": 75.38, "gamma": 65.91}, "sites": [["N", "2i", 0.028, 0.4171, 0.2486], ["N", "2i", 0.1865, 0.461, 0.059], ["H", "2i", 0.0573, 0.2912, 0.759], ["H", "2i", 0.0428, 0.2008, 0.2438], ["H", "2i", 0.0797, 0.7414, 0.092], ["H", "2i", 0.1742, 0.6534, 0.2354], ["H", "2i", 0.1617, 0.0698, 0.5445], ["H", "2i", 0.244, 0.2559, 0.0043], ["H", "2i", 0.2183, 0.6522, 0.9349], ["H", "2i", 0.2575, 0.5059, 0.8618], ["H", "2i", 0.5018, 0.3934, 0.641], ["H", "2i", 0.4483, 0.5566, 0.6387], ["H", "2i", 0.4588, 0.4763, 0.147], ["H", "2i", 0.4632, 0.6441, 0.0413], ["H", "2i", 0.4648, 0.756, 0.7321], ["H", "2i", 0.4938, 0.8381, 0.2482], ["Cd", "2i", 0.1474, 0.5723, 0.5562], ["C", "2i", 0.0718, 0.6626, 0.1837], ["C", "2i", 0.0807, 0.2959, 0.1941], ["C", "2i", 0.0941, 0.5157, 0.165], ["C", "2i", 0.1792, 0.3218, 0.0765], ["C", "2i", 0.2675, 0.3088, 0.4639], ["C", "2i", 0.2472, 0.8192, 0.462], ["C", "2i", 0.2655, 0.0614, 0.4615], ["C", "2i", 0.2797, 0.5315, 0.944], ["C", "2i", 0.3239, 0.9396, 0.4048], ["C", "2i", 0.3392, 0.172, 0.4108], ["C", "2i", 0.4534, 0.93, 0.295], ["C", "2i", 0.4753, 0.1595, 0.3051], ["C", "2i", 0.4723, 0.96, 0.7522], ["C", "2i", 0.4791, 0.4776, 0.9473], ["O", "2i", 0.1174, 0.3385, 0.5374], ["O", "2i", 0.1558, 0.8147, 0.5713], ["O", "2i", 0.2809, 0.7226, 0.3963], ["O", "2i", 0.3547, 0.3942, 0.4334], ["O", "2i", 0.396, 0.4795, 0.6626], ["Br", "2i", 0.2987, 0.9695, 0.9041]], "relaxed_in": "r²SCAN+rVV10", "starting_structure": "a measured one from the Crystallography Open Database"}, "values": {"gap_slope_with_pressure_meV_per_GPa": -310, "gap_slope_with_log_volume_eV": 3.01, "least_direct_gap_slope_with_log_volume_eV": 2.95, "hydrostatic_bulk_modulus_GPa": 9.7}, "ground_state": {"method": "r²SCAN+rVV10", "program": "dft", "energy_above_hull_meV_per_atom": 191, "band_gap_eV": 3.08, "magnetic_order": "none"}, "notes_on_the_results": {"notes": ["With 2% less and more volume (steps of 0.02 in ln V), and the shape and atoms relaxed, the pressure changes by +0.20 and −0.19 GPa, which is a bulk modulus of 9.7 GPa. Each 1% of volume changes a by −0.16%, b by 0.08% and c by 0.65%, and the angles too.", "The r²SCAN+rVV10 gap changes by −60 meV when squeezed and by +61 meV when stretched, so dE/d ln V is 3.01 eV and dE/dP is −310.2 meV per GPa.", "The least direct gap changes by −58 meV when squeezed and by +60 meV when stretched, so its dE/d ln V is 2.95 eV and its dE/dP is −303.4 meV per GPa.", "The remaining notes are on the crystal's structure and ground state.", "Its volume ends 6% smaller than in the measured structure from which it began. The calculation leaves out thermal and zero-point expansion."]}, "run_times": {"this_property": ["r²SCAN+rVV10 relaxation in a fixed cell, 11 runs (74 atoms, 60 k-points): from 35 s (1 step) to 4.2 min (10 steps) on 16 vCPUs (AMD EPYC), summing to 25 min.", "r²SCAN+rVV10 single point with band energies, 3 runs (74 atoms, 12 k-points, bands at 66 k-points): 32 to 35 s each on 16 vCPUs, summing to 1.7 min.", "Together these used 7.1 vCPU-hours."]}}